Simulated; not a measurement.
{"formula": "MnNi2Rh5", "space_group": "I4/mmm", "property": "relaxed structure and formation energy", "method": {"name": "r²SCAN", "program": "dft", "known_error": "On magnetic metals in our tests, it missed measured formation enthalpies by 0.08 eV per atom and volumes by 2% on average. Its competing phases and elements may have used any of our builds. Put on one zero, their energies agreed within 0.13 meV per atom in nine of ten, but about one magnetic run in fifty ended in another state."}, "notes": ["A learned potential took the relaxation's first steps, and DFT finished it. No distortion of lower symmetry was looked for, except any that an order of spins or orbitals brings, so the crystal may be unstable against one.", "The hull is built from a list of measured and predicted phases of these elements, in the same method. Most of those were relaxed by a learned potential and then loosely by DFT, which in a few left the potential's cell as it was.", "In our tests the cohesive energies of 22 transition metals missed by 0.4 eV per atom on average, and a compound carries its elements' errors in proportion.", "The states at the Fermi level are averaged over about 0.1 eV.", "A label such as Rh1 counts that element's sites, in the structure's order.", "The formation energy is relative to antiferromagnetic δ-Mn (lower in r²SCAN than its usual form), ferromagnetic fcc Ni and fcc Rh.", "Our list of phases has no other structure of this formula, so none was compared.", "r²SCAN can give a metal moments that are too large, or that the real one lacks, and can choose the wrong order."], "values": {"formation_energy_eV_per_atom": -0.088, "energy_above_hull_meV_per_atom": 33, "cohesive_energy_eV_per_atom": 5.06, "band_gap_eV": 0.0, "states_at_fermi_level_per_eV_per_atom": 0.95, "unenhanced_sommerfeld_coefficient_mJ_per_K2_per_mol_of_atoms": 2.25, "density_g_per_cm3": 10.95, "volume_Å3_per_atom": 13.02, "magnetic_order": "ferrimagnetic", "kind_of_order_is_decided_in_this_method": true, "net_moment_μB_per_formula_unit": 0.64, "dimensions_of_bonding": 3, "is_polar": false, "nearest_neighbours_Å": {"Ni–Rh": 2.56, "Mn–Rh": 2.67}, "neighbours": {"Mn": "12 Rh (4 at 2.67 and 8 at 2.69 Å) [cuboctahedron]", "Ni": "8 Rh (4 at 2.56 and 4 at 2.58 Å) and 4 Ni at 2.67 Å [cuboctahedron]", "Rh1": "4 Mn at 2.67 Å and 8 Rh at 2.69 Å [cuboctahedron]", "Rh2": "4 Ni (2 at 2.56 and 2 at 2.58 Å), 6 Rh (4 at 2.67 and 2 at 2.69 Å) and 2 Mn at 2.69 Å [cuboctahedron]"}, "shortest_distances_of_other_pairs_Å": {"Mn–Ni": 3.64, "Mn–Mn": 3.77}, "lowest_mixture_of_other_formulas": [{"formula": "MnRh7", "space_group": "Fm-3m", "share_of_atoms": 0.714, "formation_energy_eV_per_atom": -0.129, "structure_is_by_analogy": true}, {"formula": "MnNi3", "space_group": "Pm-3m", "share_of_atoms": 0.143, "formation_energy_eV_per_atom": -0.203, "structure_is_from": "the Materials Project"}, {"formula": "Ni", "share_of_atoms": 0.143}], "energy_above_that_mixture_meV_per_atom": 33}, "structure": {"cell": {"a": 3.774, "c": 14.626}, "sites": [["Mn", "2a", 0, 0, 0], ["Ni", "4e", 0, 0, 0.2491], ["Rh", "2b", 0, 0, 0.5], ["Rh", "8g", 0, 0.5, 0.1307]], "relaxed_in": "r²SCAN", "before_relaxation": {"source": "a calculated one from the Alexandria database", "space_group": "I4/mmm", "cell": {"a": 3.798, "c": 14.764}, "sites": [["Mn", "2a", 0, 0, 0], ["Ni", "4e", 0, 0, 0.2497], ["Rh", "2b", 0, 0, 0.5], ["Rh", "8g", 0, 0.5, 0.1291]]}}, "run_times": {"relaxation_and_ground_state": ["The learned potential PET-OMat, first guess at the structure, which DFT may not use (8 atoms): 7 s on 4 vCPUs (Intel Xeon).", "r²SCAN single point, 7 runs (spin-polarised): from 19 s (8 atoms, 100 k-points) to 67 s (16 atoms, 196 k-points, light settings) on 4 vCPUs (Intel Xeon), summing to 4.8 min.", "r²SCAN single point, 3 runs (16 atoms, spin-polarised): from 27 s (288 k-points, light settings) to 29 s (480 k-points) on 16 vCPUs (Intel Xeon), summing to 84 s.", "r²SCAN relaxation, 4 runs (spin-polarised): from 25 s (8 atoms, 400 k-points, 5 steps) to 34 s (16 atoms, 200 k-points, 4 steps) on 16 vCPUs (Intel Xeon), summing to 1.9 min.", "r²SCAN single point (8 atoms, 400 k-points, spin-polarised, light settings): 72 s on 4 vCPUs (Intel Xeon).", "r²SCAN single point with band energies (8 atoms, 972 k-points, bands at 184 k-points, spin-polarised): 22 s on 16 vCPUs (Intel Xeon).", "Together these used 83 vCPU-minutes."]}}